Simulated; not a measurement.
{"material": "amorphous SiO₂/largely crystalline HfO₂ with an oxide layer of Ac, at 10.9×10¹⁴ cations/cm²", "family": "thinner and thicker dipole layers between amorphous silica and largely crystalline hafnia", "design": {"dopant": "Ac", "codopant": null, "share": 50, "cations": 12}, "added_cations_1e14_per_cm2": {"Ac": 10.88}, "method": "Learned potentials made this structure. NEP89 quenched the two films, and PET-MAD relaxed them, and then, with every mass set to 25 u, melted the middle of the stack at 5000 K, held it at 3200 K for 4.5 ps, cooled it to 1400 K in 9 ps and then to 100 K, and relaxed it. r²SCAN at 500 eV (PAW, Γ point, dipole correction) then relaxed it for up to 12 steps, towards 0.12 eV/Å. Atoms tagged 0 stayed where the potentials put them, and those tagged 2 moved as one body. The undoped stacks' and crystalline oxides' values were calculated beforehand in the DFT code, with the same PAW files. A threshold shift is the vacuum step of a blank, which is the same stack with a layer of HfO₂, less this stack's. The blank's layer has as many cations as this one. What HSE06 adds to the blank is taken from a blank with eight. No cell was tested for whether bonds still join the silica to the hafnia.", "check_against_measurements": "At this dose the method failed its check. With La, Al and Y, mean shifts from the blank were 0.37 V off, where predicting no shift gives 0.29, though the three came out in the measured order. From the stack with no layer, which wasn't the check's zero, they were 0.20 V off. The measured values were interpolated or scaled from other doses, and the other elements and quantities are unchecked at this one. No measured shift was compared for Ac.", "limits": "There is no silicon channel, gate metal or fixed charge, and the layer was put at the interface by hand. The potentials have no explicit long-range electrostatics. PET-MAD's energies favour large dipoles more than r²SCAN's do, so it probably exaggerates differences between layers. The slab's free faces can set its gap. The melt's height is fixed by an assumed volume for each oxide, which the added thickness mostly repeats.", "note": "This is one small glass. Its step scatters from glass to glass by 0.6 to 1.2 V, depending on the layer, so only the mean of many is a prediction. A state's shares are as the DFT code divides it among the atoms, and another division would give other shares.", "zero_of_the_shifts": "The blank only adds HfO₂ to HfO₂, which should shift nothing, yet its vacuum step lies 0.41 ± 0.05 V from that of the stack with no layer, for an unknown cause. So the zero of these shifts is unsure by about that much, and those from the blank were mostly more negative than the measured ones.", "threshold_shift_of_all_cells_V": {"mean": -0.761, "standard_error": 0.081, "cells": 127, "mean_from_the_stack_with_no_layer": -0.349}, "r2SCAN": {"vacuum_step_hafnia_less_silica_eV": -0.783, "slab_gap_eV": 3.614, "highest_filled_state_shares": {"Si": 0.0, "O": 0.93, "Hf": 0.01, "Ac": 0.06}, "lowest_empty_state_shares": {"Si": 0.0, "O": 0.43, "Hf": 0.57, "Ac": 0.0}, "threshold_shift_V": -0.671, "largest_force_left_eV_per_angstrom": 0.097, "dopants": {"Ac": {"effective_coordination_number": 6.01, "oxygen_bond_angstrom": 2.554, "share_of_its_oxygens_on_Si": 0.38, "share_of_its_oxygens_on_Hf": 0.57}}, "Si_O_Si_bridges": 41, "oxygens_on_one_Si": 14, "O_O_bonds": 0}, "structure_from_the_learned_potentials": {"cell_angstrom": [10.5, 10.5, 32.0], "elements": "Si O Si O O O O O O Si O O Si O O O Si O O O Si O O O Si O O O O O Si O Si Si Si Si Si Si O O O O O Si Si O O O Si O O Si O Si Si O O Si O Si O O O O Si O O O O O Si O O O O Hf O O O O Hf O O Hf O Hf Hf O O O O O Hf O Hf O Hf O Hf Hf Hf O Hf O Hf O Hf O Hf O O Hf O O Hf O Hf O O O O O O Hf Hf Hf Hf O O O O Hf O O O O O O O O O Hf O O O Ac O O O O Ac O Ac O Ac O O Ac O O O Ac Ac Ac Ac Ac Ac O O Ac O O O O", "tags": "110101100111101110000000111110101111000111001001001010011001101110010001122221121222121211112112111212122211222112112211121112211222222211112212111111111111111111111111111111", "positions_angstrom": [[8.296, 2.651, 12.094], [9.819, 2.455, 12.537], [9.562, 9.841, 6.684], [10.37, 5.106, 11.041], [8.583, 8.67, 6.075], [7.751, 2.128, 10.609], [2.847, 0.177, 10.293], [3.155, 3.699, 8.239], [9.185, 4.072, 5.979], [5.1, 7.815, 11.229], [7.07, 9.69, 13.479], [0.087, 8.731, 12.4], [7.806, 7.867, 9.869], [2.905, 9.26, 7.971], [4.005, 8.211, 10.075], [5.739, 3.681, 10.014], [2.785, 9.159, 9.577], [1.441, 1.63, 7.674], [7.373, 2.01, 6.158], [2.531, 6.176, 7.689], [7.741, 3.559, 6.61], [5.068, 5.57, 7.968], [2.299, 7.861, 5.748], [6.284, 1.317, 8.43], [7.448, 0.533, 14.243], [1.452, 2.623, 9.972], [9.155, 8.735, 10.165], [4.615, 8.568, 12.569], [8.795, 0.494, 15.115], [8.574, 0.166, 7.7], [10.312, 7.453, 13.383], [7.752, 3.458, 8.265], [5.687, 1.641, 16.513], [6.848, 2.639, 9.35], [4.865, 4.663, 11.018], [7.938, 3.914, 16.566], [7.122, 0.737, 7.173], [2.515, 6.272, 6.071], [0.587, 4.054, 7.694], [7.332, 1.83, 13.173], [4.262, 3.784, 12.207], [3.542, 5.259, 10.147], [2.121, 0.061, 5.77], [1.067, 1.28, 6.105], [8.909, 5.507, 11.449], [4.037, 5.784, 5.594], [10.129, 0.573, 5.771], [0.264, 0.281, 10.756], [3.575, 5.255, 8.523], [0.416, 9.106, 7.195], [5.39, 6.184, 11.476], [7.108, 8.424, 6.774], [7.971, 4.291, 12.038], [5.492, 5.781, 6.408], [1.964, 9.177, 6.645], [6.566, 8.383, 10.792], [4.18, 2.191, 16.596], [1.657, 3.068, 8.411], [7.347, 8.009, 8.334], [1.604, 1.193, 10.793], [8.106, 6.329, 10.295], [6.373, 9.893, 6.615], [9.829, 7.843, 14.875], [2.065, 1.741, 12.229], [0.056, 9.167, 10.823], [0.985, 2.749, 5.396], [1.237, 5.369, 5.523], [1.155, 6.568, 13.556], [6.233, 7.219, 6.142], [6.572, 4.59, 6.082], [0.334, 4.105, 6.093], [9.044, 6.576, 12.754], [0.671, 7.494, 22.938], [2.366, 8.18, 24.783], [0.603, 3.246, 26.598], [4.115, 7.066, 25.07], [5.861, 5.659, 24.584], [7.002, 4.781, 21.202], [3.535, 2.821, 19.979], [7.619, 0.439, 26.535], [5.905, 1.066, 22.514], [4.111, 3.25, 26.597], [0.61, 0.437, 26.541], [4.109, 1.815, 25.072], [5.084, 7.102, 17.789], [0.615, 7.063, 25.077], [5.346, 3.589, 20.282], [7.607, 3.249, 26.594], [7.608, 1.935, 22.974], [2.188, 6.893, 19.572], [8.716, 9.98, 21.085], [1.422, 9.281, 17.746], [9.358, 4.399, 26.171], [4.214, 7.443, 22.792], [5.826, 6.092, 22.358], [2.354, 0.402, 24.587], [9.322, 8.211, 22.215], [0.442, 2.171, 22.85], [10.045, 2.536, 18.591], [2.357, 4.398, 26.172], [10.17, 1.015, 21.426], [5.859, 2.93, 24.777], [4.576, 8.643, 21.01], [4.108, 5.69, 26.538], [0.605, 1.812, 25.07], [4.122, 8.498, 26.598], [7.466, 0.324, 19.677], [0.217, 9.863, 22.497], [5.86, 4.4, 26.166], [7.615, 8.499, 26.596], [5.866, 8.182, 24.775], [5.694, 8.991, 17.447], [6.199, 1.767, 20.553], [9.358, 5.659, 24.591], [0.448, 5.991, 19.59], [2.966, 9.745, 21.526], [9.368, 9.651, 26.167], [9.369, 8.18, 24.783], [0.881, 1.469, 19.942], [3.928, 9.18, 16.505], [7.695, 7.102, 22.91], [0.62, 8.495, 26.604], [9.856, 6.807, 17.995], [1.931, 9.171, 22.998], [2.845, 7.949, 17.977], [7.61, 1.815, 25.065], [5.868, 9.648, 26.167], [0.61, 4.333, 18.394], [5.765, 7.079, 20.647], [5.863, 0.406, 24.584], [7.606, 5.691, 26.544], [7.615, 7.066, 25.071], [4.112, 0.439, 26.54], [2.356, 2.927, 24.786], [9.364, 0.405, 24.58], [2.352, 5.654, 24.588], [6.003, 9.857, 21.517], [4.166, 1.856, 22.934], [7.192, 8.994, 18.929], [4.526, 4.649, 21.847], [0.609, 5.688, 26.548], [2.367, 9.648, 26.172], [8.872, 0.756, 18.374], [9.357, 2.933, 24.778], [1.363, 8.531, 10.081], [2.75, 1.008, 18.338], [0.43, 4.707, 21.163], [9.221, 3.566, 15.654], [2.824, 0.067, 14.173], [7.2, 8.538, 16.259], [8.97, 4.097, 22.396], [2.483, 6.563, 16.534], [0.338, 5.386, 16.011], [6.0, 0.813, 15.113], [4.37, 0.902, 12.874], [4.856, 6.602, 14.775], [6.628, 2.956, 16.35], [3.064, 8.166, 14.477], [8.96, 2.303, 20.51], [8.424, 3.792, 18.129], [4.139, 9.226, 19.121], [6.974, 7.398, 14.228], [4.599, 5.036, 16.512], [7.385, 6.282, 18.943], [1.718, 4.322, 12.241], [9.498, 9.225, 17.056], [2.401, 3.543, 22.043], [7.338, 5.417, 16.309], [0.714, 1.718, 17.146], [0.507, 1.639, 14.592], [9.448, 7.03, 20.681], [1.459, 3.798, 14.542], [5.656, 4.526, 18.644], [6.004, 0.645, 17.781]]}, "structure_after_r2SCAN": {"cell_angstrom": [10.5, 10.5, 32.0], "elements": "Si O Si O O O O O O Si O O Si O O O Si O O O Si O O O Si O O O O O Si O Si Si Si Si Si Si O O O O O Si Si O O O Si O O Si O Si Si O O Si O Si O O O O Si O O O O O Si O O O O Hf O O O O Hf O O Hf O Hf Hf O O O O O Hf O Hf O Hf O Hf Hf Hf O Hf O Hf O Hf O Hf O O Hf O O Hf O Hf O O O O O O Hf Hf Hf Hf O O O O Hf O O O O O O O O O Hf O O O Ac O O O O Ac O Ac O Ac O O Ac O O O Ac Ac Ac Ac Ac Ac O O Ac O O O O", "tags": "110101100111101110000000111110101111000111001001001010011001101110010001122221121222121211112112111212122211222112112211121112211222222211112212111111111111111111111111111111", "positions_angstrom": [[8.383, 2.655, 12.022], [9.924, 2.473, 12.389], [9.562, 9.841, 6.684], [10.43, 5.104, 10.847], [8.583, 8.67, 6.075], [7.792, 2.094, 10.56], [2.916, 0.154, 10.259], [3.155, 3.699, 8.239], [9.185, 4.072, 5.979], [5.171, 7.82, 11.147], [7.058, 9.74, 13.282], [0.118, 8.728, 12.358], [7.876, 7.838, 9.839], [2.905, 9.26, 7.971], [4.113, 8.19, 9.95], [5.742, 3.667, 9.988], [2.852, 9.137, 9.575], [1.441, 1.63, 7.674], [7.373, 2.01, 6.158], [2.531, 6.176, 7.689], [7.741, 3.559, 6.61], [5.068, 5.57, 7.968], [2.299, 7.861, 5.748], [6.284, 1.317, 8.43], [7.499, 0.52, 14.113], [1.478, 2.596, 9.949], [9.246, 8.683, 10.085], [4.624, 8.591, 12.445], [8.844, 0.413, 14.982], [8.574, 0.166, 7.7], [10.308, 7.396, 13.263], [7.752, 3.458, 8.265], [5.685, 1.624, 16.367], [6.857, 2.631, 9.352], [4.899, 4.673, 11.007], [7.932, 3.907, 16.359], [7.122, 0.737, 7.173], [2.515, 6.272, 6.071], [0.587, 4.054, 7.694], [7.432, 1.876, 13.127], [4.318, 3.822, 12.21], [3.562, 5.27, 10.137], [2.121, 0.061, 5.77], [1.067, 1.28, 6.105], [8.974, 5.477, 11.289], [4.037, 5.784, 5.594], [10.129, 0.573, 5.771], [0.337, 0.247, 10.669], [3.575, 5.255, 8.523], [0.416, 9.106, 7.195], [5.463, 6.196, 11.386], [7.108, 8.424, 6.774], [8.04, 4.279, 11.91], [5.492, 5.781, 6.408], [1.964, 9.177, 6.645], [6.666, 8.365, 10.786], [4.174, 2.156, 16.372], [1.657, 3.068, 8.411], [7.347, 8.009, 8.334], [1.67, 1.167, 10.77], [8.136, 6.274, 10.136], [6.373, 9.893, 6.615], [9.81, 7.734, 14.757], [2.146, 1.721, 12.183], [0.125, 9.138, 10.782], [0.985, 2.749, 5.396], [1.237, 5.369, 5.523], [1.136, 6.495, 13.39], [6.233, 7.219, 6.142], [6.572, 4.59, 6.082], [0.334, 4.105, 6.093], [9.054, 6.585, 12.556], [0.506, 7.461, 22.768], [2.207, 8.163, 24.593], [0.444, 3.23, 26.408], [3.956, 7.05, 24.88], [5.701, 5.643, 24.394], [6.883, 4.758, 21.036], [3.539, 2.723, 19.719], [7.46, 0.423, 26.345], [5.778, 1.038, 22.301], [3.952, 3.234, 26.406], [0.45, 0.421, 26.351], [3.949, 1.799, 24.882], [5.059, 7.098, 17.616], [0.456, 7.047, 24.886], [5.297, 3.564, 20.071], [7.448, 3.232, 26.404], [7.459, 1.923, 22.812], [2.146, 6.933, 19.462], [8.584, 9.976, 20.931], [1.424, 9.202, 17.578], [9.198, 4.382, 25.981], [4.051, 7.416, 22.642], [5.663, 6.035, 22.136], [2.194, 0.386, 24.396], [9.156, 8.212, 22.036], [0.282, 2.138, 22.704], [10.04, 2.556, 18.473], [2.198, 4.382, 25.982], [10.051, 0.998, 21.252], [5.7, 2.914, 24.586], [4.439, 8.604, 20.836], [3.948, 5.673, 26.348], [0.446, 1.796, 24.879], [3.962, 8.482, 26.408], [7.375, 0.301, 19.459], [0.107, 9.836, 22.319], [5.701, 4.383, 25.976], [7.455, 8.482, 26.406], [5.706, 8.166, 24.585], [5.668, 8.969, 17.241], [6.138, 1.734, 20.383], [9.199, 5.642, 24.401], [0.402, 6.025, 19.47], [2.798, 9.682, 21.289], [9.209, 9.635, 25.977], [9.209, 8.164, 24.593], [0.864, 1.51, 19.873], [3.898, 9.18, 16.352], [7.536, 7.095, 22.742], [0.46, 8.479, 26.414], [9.82, 6.8, 17.889], [1.799, 9.091, 22.771], [2.865, 7.882, 17.83], [7.451, 1.798, 24.875], [5.708, 9.632, 25.976], [0.606, 4.35, 18.315], [5.615, 7.045, 20.466], [5.703, 0.39, 24.394], [7.447, 5.675, 26.353], [7.456, 7.049, 24.881], [3.952, 0.423, 26.35], [2.197, 2.91, 24.596], [9.204, 0.389, 24.39], [2.192, 5.638, 24.398], [5.854, 9.797, 21.398], [4.033, 1.795, 22.764], [7.155, 8.97, 18.741], [4.38, 4.599, 21.605], [0.45, 5.671, 26.358], [2.207, 9.632, 25.982], [8.848, 0.758, 18.268], [9.198, 2.917, 24.588], [1.454, 8.476, 10.092], [2.755, 0.906, 18.147], [0.368, 4.734, 21.026], [9.187, 3.556, 15.419], [2.727, -0.024, 14.087], [7.182, 8.52, 16.081], [8.898, 4.123, 22.216], [2.497, 6.511, 16.4], [0.325, 5.35, 15.926], [6.056, 0.767, 15.006], [4.41, 0.797, 12.888], [4.842, 6.557, 14.551], [6.636, 2.919, 16.215], [3.008, 8.083, 14.336], [8.917, 2.362, 20.362], [8.453, 3.816, 17.913], [4.128, 9.215, 18.954], [6.976, 7.378, 14.031], [4.582, 4.947, 16.253], [7.304, 6.276, 18.706], [1.725, 4.27, 12.188], [9.49, 9.209, 16.922], [2.278, 3.358, 21.703], [7.299, 5.396, 16.107], [0.674, 1.706, 17.054], [0.562, 1.611, 14.512], [9.334, 7.016, 20.545], [1.558, 3.778, 14.522], [5.587, 4.489, 18.438], [5.956, 0.648, 17.66]]}, "run_times": ["melt and quench of 2 cells with the learned potential PET-MAD, 64 runs (174 atoms): 2,699 to 5,147 s each on 4 vCPUs (AMD EPYC, Intel Xeon).", "r²SCAN relaxation, 128 runs (174 atoms): 419 to 4,135 s each on 16 vCPUs (AMD EPYC, Intel Xeon).", "a step, with no result as it stopped with an error, 8 runs: 7 to 9 s each on 16 vCPUs (AMD EPYC, Intel Xeon)."]}